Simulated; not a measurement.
{"formula": "Sc6P2SeS3", "space_group": "C2/m", "property": "plasma frequency and Fermi velocity", "method": {"name": "r²SCAN", "program": "The DFT code and BoltzTraP2 26.3.1", "known_error": "In our tests on 28 metals, its plasma frequencies missed the measured ones by 13% in the median and were mostly too high, most of all in the magnets Fe and FeSn, at 1.7 and 2.6 times the measured."}, "notes": ["The sums over the Fermi surface are at 300 K, without spin–orbit coupling. The plasma frequency is Drude's, unscreened. All electrons are taken to have one mean free path λ, which isn't calculated. Correlations that make electrons heavier are left out."], "caution": "Some of these results are doubtful; see the notes after them.", "values": {"plasma_frequency_eV": 3.76, "rms_fermi_velocity_1e5_m_per_s": 4.98, "resistivity_times_mean_free_path_1e-16_ohm_m2": 18.5, "lowest_plasma_frequency_eV": 3.08, "highest_plasma_frequency_eV": 4.4, "resistivity_times_mean_free_path_along_best_axis_1e-16_ohm_m2": 14.2, "resistivity_times_mean_free_path_along_worst_axis_1e-16_ohm_m2": 25.7}, "structure": {"cell": {"a": 16.311, "b": 3.737, "c": 7.499, "beta": 103.15}, "sites": [["Sc", "4i", 0.1696, 0, 0.5783], ["Sc", "4i", 0.1721, 0, 0.0991], ["Sc", "4i", 0.4951, 0, 0.7315], ["P", "4i", 0.3331, 0, 0.6655], ["Se", "2a", 0, 0, 0], ["S", "2c", 0, 0, 0.5], ["S", "4i", 0.3361, 0, 0.1643]], "relaxed_in": "r²SCAN", "starting_structure": "a calculated one from the Alexandria database"}, "ground_state": {"method": "r²SCAN", "program": "dft", "energy_above_hull_meV_per_atom": 16, "magnetic_order": "none"}, "notes_on_the_results": {"notes": ["The plasma frequency is 4.40 eV along b, 3.68 at 17° from a and 3.08 at 17° from the normal to the ab plane, with a root mean square of 3.76. On their own k-mesh, these sums have 0.41 states per eV and atom at the Fermi level.", "The resistivity times λ is 14.2 × 10⁻¹⁶ Ω m² along b, 19.0 at 16° from a and 25.7 at 16° from the normal to the ab plane, with a harmonic mean of 18.5.", "A check of the slopes at some points suggests that the interpolation makes the plasma frequency about 3% too low."]}, "run_times": {"this_property": ["r²SCAN single point with band energies, 22 runs (12 atoms, 240 k-points): from 15 s (bands at 112 k-points) to 44 s (bands at 1,736 k-points) on 16 vCPUs (AMD EPYC), summing to 12 min.", "BoltzTraP2, band interpolation and Boltzmann transport, 4 runs (12 atoms, 7 bands): from 4 s (112 irreducible k-points) to 19 s (2,018 irreducible k-points) on 4 vCPUs (AMD EPYC), summing to 32 s.", "BoltzTraP2, band interpolation and Boltzmann transport, 2 runs (12 atoms, 7 bands): 2.7 min (6,421 irreducible k-points) and 11 min (13,885 irreducible k-points) on 32 vCPUs.", "Together these used 10 vCPU-hours."]}}